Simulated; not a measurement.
{"title": "W dissolved in Re", "series": ["Guests in Re, on the host's site", "W in elemental metals, on the host's site"], "method": "Plane-wave PAW DFT in our DFT code, in a neutral periodic cell of the ideal crystal, of fixed size, at 0 K, with no zero-point energy or spin–orbit coupling. The learned potential PET-OMat-S 1.0 proposed starting structures, and gives none of the values. r²SCAN relaxed them with quicker settings: a 2×2×2 k-mesh, a smearing of 0.2 eV, coarser grids, larger cores for a host's late metals, and plane waves that fade out around 390 eV. r²SCAN's energies are single points at those structures, on a 6×6×5 mesh (interpolated from a coarser one) with that cutoff at 450 eV and a search for lower electronic and magnetic states, and are extrapolated from a smearing of 0.1 eV to none. PBEsol, RPBE and optB86b-vdW gave single points on the coarse mesh, with spin only where r²SCAN has moments and with those structures stretched to each one's own lattice, and take r²SCAN's correction for the mesh.", "definitions": "A solution energy is that of putting one guest atom in the crystal, and is positive where that costs energy. The guest comes from body-centred cubic W. A removed host atom joins the host. A relaxation volume is by how much the defect would swell the crystal at a fixed shape (which the bulk modulus also assumes), from the cell's pressure. The strain energy is roughly what that swelling would take off the solution energy, and hasn't been taken off. A route's highest saddle includes the making of any vacancy, and so is its activation energy in equilibrium, along its easiest direction. Routes and sites that aren't listed aren't compared, and may be lower.", "known_errors": "These solution energies haven't been checked against measurements. In metals, solutes' activation energies by vacancies were on average 6% off the measured ones, and their differences 74%. That misses our mark for the differences. In tests, a final mesh 1.6 times as dense moved 9 solution energies by 0.03 eV on average (0.9% of their size, and 0.06 eV at most). Cells of twice the size moved 15 solution energies by 0.05 eV on average (1.4% of their size, and 0.19 eV at most). VASP in our DFT code's place moved 9 solution energies by 0.01 eV on average (0.3% of their size, and 0.03 eV at most).", "host": {"name": "Re", "structure": "hexagonal close-packed", "space_group": "P6_3/mmc (194)", "r²SCAN lattice constants, Å": [2.759, 2.759, 4.46], "r²SCAN bulk modulus, GPa": 387, "supercell": "96 sites, at least 11.04 Å from their images"}, "sites": {"on the Re site": {"solution energy, eV": {"r²SCAN": 0.62, "PBEsol": 0.52, "RPBE": 0.51, "optB86b-vdW": 0.49}, "agreement": "r²SCAN, PBEsol, RPBE and optB86b-vdW put it from 0.49 to 0.62 eV, a spread of 21% of r²SCAN's value.", "in r²SCAN": {"guest's nearest atoms' distances, Å": {"Re": [2.76, 2.76, 2.77, 2.77, 2.77, 2.77, 2.77, 2.77, 2.77, 2.77, 2.78, 2.78]}, "guest's Bader charge, e": 0.63, "guest's Bader volume, Å³": 13.6, "guest's moment, μB": 0.0, "relaxation volume, Å³": 1.4, "those distances in the perfect crystal, Å": {"Re": [2.74, 2.74, 2.74, 2.74, 2.74, 2.74, 2.76, 2.76, 2.76, 2.76, 2.76, 2.76]}, "guest's distance from the site, Å": 0.01, "largest move of a host atom, Å": 0.03, "strain energy of the fixed cell, eV": 0.0, "atoms around the guest (x y z from it, Å)": "Re 1.38 -0.80 -2.26; Re 1.38 -0.79 2.26; Re -1.39 -0.79 -2.26; Re -0.01 1.60 -2.26; Re 1.38 -2.40 0.00; Re 2.77 0.00 0.00; Re -0.01 1.60 2.26; Re -1.40 -0.79 2.26; Re 1.38 2.40 0.00; Re -1.39 -2.40 0.00; Re -1.39 2.40 0.00; Re -2.78 0.00 0.00"}}}, "compared": {"each route's highest saddle over the guest on its lowest site, eV": {"by vacancies": {"r²SCAN": 4.81, "PBEsol": 5.16, "RPBE": 4.65, "optB86b-vdW": 4.96}}}, "run_times": ["r²SCAN relaxation of the perfect supercell, in our DFT code (96 atoms): 49 s on 16 vCPUs (AMD EPYC).", "r²SCAN single points at the full cutoff, on the fine mesh with a search for lower electronic states, and on the coarse mesh, in our DFT code, 2 runs (96 atoms): 520 to 992 s each on 16 vCPUs (AMD EPYC).", "single points in PBEsol, RPBE, optB86b-vdW, in our DFT code, 2 runs (96 atoms): 114 to 239 s each on 8 vCPUs (AMD EPYC).", "relaxations of a reference crystal or molecule in each functional, in our DFT code, 4 runs (1 to 2 atoms): 5 to 14 s each on 8 vCPUs (AMD EPYC).", "a search for single sites' forms with the learned potential PET-OMat-S 1.0, which only proposes structures (96 atoms): 39 s on 4 vCPUs (AMD EPYC).", "r²SCAN relaxations of one site, in our DFT code (96 atoms): 182 s on 8 vCPUs (AMD EPYC)."]}